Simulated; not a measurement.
{"formula": "Cs3PO4", "space_group": "Pnma", "property": "effective masses", "method": {"name": "r²SCAN without spin–orbit coupling or phonons, as the bare bands' conductivity masses, averaged over each edge's carriers at 300 K", "program": "The DFT code and BoltzTraP2 26.3.1", "known_error": "We have no test on bands as narrow as its holes', whose masses depend strongly on the functional, and whose real carriers often hop as small polarons, while in our tests the electrons' masses of 12 semiconductors were 8% off HSE06's."}, "notes": ["A carrier's mass is the harmonic mean over directions.", "The distance to the next band is the least at one k-point, among the states within 0.1 eV of the edge.", "A density-of-states mass gives the effective density of states at 300 K, and can lie under the conductivity mass where a band isn't parabolic.", "The remaining notes are on the crystal's structure and ground state.", "The gap in r²SCAN is typically 20 to 30% too narrow, by our tests."], "values": {"electron_mass_mₑ": 0.61, "electron_masses_by_direction_mₑ": {"along b": 0.55, "along a": 0.63, "along c": 0.67}, "electron_density_of_states_mass_mₑ": 0.59, "effective_density_of_conduction_states_at_300_K_per_cm3": 1.1e+19, "conduction_bottom_at": "Γ", "distance_to_the_next_conduction_band_eV": 0.36, "hole_mass_mₑ": 7.5, "hole_masses_by_direction_mₑ": {"along b": 4.1, "along c": 12, "along a": 14}, "hole_density_of_states_mass_mₑ": 6.2, "effective_density_of_valence_states_at_300_K_per_cm3": 3.8e+20, "valence_top_at": "Γ", "distance_to_the_next_valence_band_eV": 0.0}, "structure": {"cell": {"a": 12.239, "b": 8.933, "c": 6.478}, "sites": [["Cs", "4c", 0.0762, 0.25, 0.1404], ["Cs", "8d", 0.1452, 0.0081, 0.6824], ["P", "4c", 0.3877, 0.25, 0.7737], ["O", "4c", 0.2781, 0.25, 0.8956], ["O", "4c", 0.4837, 0.25, 0.9319], ["O", "8d", 0.1053, 0.6069, 0.1382]], "relaxed_in": "r²SCAN", "starting_structure": "a calculated one from the Materials Project"}, "ground_state": {"method": "r²SCAN", "program": "dft", "energy_above_hull_meV_per_atom": 0, "magnetic_order": "none"}, "run_times": {"this_property": ["r²SCAN single point with band energies, 5 runs (32 atoms, 18 k-points): from 14 s (bands at 24 k-points) to 66 s (bands at 320 k-points) on 16 vCPUs (AMD EPYC), summing to 3.9 min.", "BoltzTraP2, band interpolation and Boltzmann transport (32 atoms, 14 bands, 219 irreducible k-points): 3 s on 4 vCPUs (Intel Xeon).", "Together these used 62 vCPU-minutes."]}}